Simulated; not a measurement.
{"material": "amorphous Ta₆₈Si₁₃Ti₁₃Ga₆ oxide", "nominal_atomic_percent": {"Ga": 1.81, "O": 69.79, "Si": 3.93, "Ta": 20.54, "Ti": 3.93}, "how_its_cells_were_made": "The learned potential PET-MAD-S 1.6 cooled 6 melts of about 100 atoms (starting temperature 3900 to 4500 K) at 86 to 98 K/ps, with its pressure corrected to DFT's, to 45% of their starting temperature, and then to 300 K in a few ps. VASP, in r²SCAN+rVV10 without spin, then relaxed each glass's atoms and volume at 0 K. Springs kept the hot anions from pairing. So fast a quench leaves more disorder than a real glass has, and the composition may really crystallise or unmix.", "cell": "Number 4 of 6. One cell's values scatter about the glass's.", "atoms_in_the_cell": {"Ga": 2, "O": 69, "Si": 4, "Ta": 20, "Ti": 4}, "structure": {"method": "A learned potential's quench, last relaxed in r²SCAN+rVV10 by our DFT code.", "cubic_cell_side_angstrom": 11.319, "positions_angstrom": {"Ga": [[5.52, 3.7, 5.23], [10.15, 11.04, 6.45]], "O": [[10.62, 1.5, 0.87], [10.18, 3.07, 4.03], [0.09, 10.68, 8.91], [7.03, 9.3, 6.25], [2.15, 7.98, 2.16], [6.38, 8.89, 1.78], [4.79, 10.62, 5.87], [5.31, 3.4, 3.41], [8.76, 4.93, 7.25], [2.09, 2.48, 7.62], [4.48, 10.05, 2.69], [5.12, 9.34, 8.16], [4.69, 6.74, 1.0], [3.16, 7.42, 8.47], [9.69, 2.91, 10.07], [10.92, 7.94, 3.27], [1.74, 5.6, 7.43], [7.9, 2.64, 8.22], [0.43, 7.65, 11.32], [1.31, 2.91, 3.09], [9.88, 0.39, 3.37], [1.86, 5.62, 10.18], [10.15, 5.86, 1.07], [4.47, 9.05, 10.53], [5.29, 6.51, 9.54], [1.84, 9.15, 10.13], [8.85, 7.44, 6.38], [7.05, 7.21, 11.1], [5.7, 0.82, 3.55], [6.3, 5.2, 5.89], [3.58, 4.01, 5.13], [7.14, 7.2, 4.43], [7.52, 8.17, 8.49], [3.22, 1.48, 4.32], [0.14, 7.8, 8.35], [8.46, 7.57, 2.13], [2.51, 10.09, 4.4], [7.8, 2.09, 2.47], [3.05, 10.39, 0.74], [8.69, 0.75, 5.75], [3.88, 2.22, 1.74], [6.7, 5.59, 1.92], [7.36, 4.83, 10.03], [2.2, 9.3, 7.32], [6.6, 0.13, 7.61], [8.98, 5.43, 4.15], [6.17, 3.48, 0.69], [0.75, 1.82, 10.0], [0.15, 5.27, 3.34], [5.7, 0.5, 0.83], [3.0, 4.93, 2.51], [2.84, 11.31, 8.76], [4.3, 4.68, 10.72], [0.31, 3.91, 0.2], [1.37, 7.63, 5.4], [7.57, 2.85, 5.16], [9.35, 9.81, 7.54], [6.81, 9.72, 10.86], [10.22, 5.47, 9.55], [0.69, 10.18, 2.44], [0.0, 0.99, 6.98], [4.62, 7.08, 3.6], [0.0, 10.23, 0.15], [8.95, 10.3, 1.33], [0.88, 3.89, 5.48], [3.95, 4.46, 7.87], [9.41, 8.62, 10.49], [11.07, 10.0, 5.25], [5.48, 2.36, 6.49]], "Si": [[10.98, 2.52, 10.99], [0.31, 3.8, 3.98], [8.26, 8.72, 7.15], [5.86, 10.16, 6.96]], "Ta": [[5.97, 5.31, 0.06], [8.18, 8.76, 0.61], [8.75, 4.22, 9.02], [8.83, 1.83, 4.0], [8.01, 5.87, 5.69], [1.22, 0.93, 8.43], [3.21, 3.12, 3.19], [0.94, 9.1, 4.25], [10.02, 6.42, 2.84], [0.11, 5.72, 10.92], [5.02, 10.11, 0.87], [11.14, 9.06, 9.73], [3.51, 5.64, 9.22], [5.9, 2.11, 1.99], [6.36, 7.2, 2.79], [2.4, 4.02, 6.65], [1.56, 9.28, 0.85], [6.08, 8.24, 9.71], [4.15, 11.19, 4.2], [7.19, 1.74, 6.8]], "Ti": [[3.45, 6.64, 2.3], [3.17, 9.48, 8.81], [1.59, 7.53, 7.24], [10.51, 11.2, 1.7]]}}, "density": {"method": "The volume that VASP's r²SCAN+rVV10 gave after the learned potential's quench.", "known_error": "It was 4% from the measured density (root mean square) in 45 oxide glasses and dense films.", "g_per_cm3": 5.92}, "thermal_conductivity": {"method": "Calculated by the harmonic theory of Allen and Feldman, in r²SCAN+rVV10 without spin, by our plane-wave PAW DFT code. That relaxed the cell's atoms again at its volume, to 0.003 eV/Å, and found its force constants by perturbation theory, at 500 eV and Γ. They were interpolated to 4×4×4 wavevectors, with the long-ranged forces of the Born charges. A mode's diffusivity sums its couplings to the others by the heat flux, and we gave that sum's delta function a Gaussian's standard deviation of 1.2 meV, which is four spacings of the lower half of the modes. The modes have Bose–Einstein statistics, and the structure is frozen at every temperature. Anharmonicity, the long free paths of sound waves, any electrons' heat and a film's interfaces are left out.", "known_error": "It usually reads low, and it failed its check on films. For about 55 bulk oxide glasses at room temperature, it gave a median 0.8 of the measured value, and 0.65 to 1.1 for eight in ten. About a quarter of those were measured as diffusivities, which we multiplied by our own heat capacities. For 19 oxide and nitride films the median was 0.8 too, but that range was 0.5 to 1.6, and it predicted the changes between one laboratory's films no better than assuming none. In–Zn and In–Ga–Zn oxides read 0.45 to 0.75, and no oxide of Hf or Zr could be checked. Other temperatures are nearly unchecked, and the cold values can be much lower still, as Si₃N₄'s was at 100 K.", "cautions": ["Some of these results are doubtful; see the notes after them."], "at_300_k_w_per_m_k": 0.638, "along_x_y_and_z_at_300_k_w_per_m_k": [0.643, 0.666, 0.606], "by_temperature_w_per_m_k": {"100 K": 0.343, "150 K": 0.453, "200 K": 0.532, "250 K": 0.592, "300 K": 0.638, "400 K": 0.701, "500 K": 0.74, "600 K": 0.764}, "notes_on_the_results": {"cautions": ["In this cell, some interpolated modes away from Γ are imaginary, and are left out."]}}, "dielectric_response": {"method": "Perturbation theory in r²SCAN+rVV10 by our DFT code, on a shifted 2×2×2 mesh, with the ions' part from the harmonic modes at Γ. One soft mode can dominate that part in a cell.", "known_error": "These weren't themselves checked against measurements. In 356 oxide cells both constants were a median 2% above those of a method in VASP, whose static constant erred by about 25% against measured oxides. That one was 1.6 to 1.8 times too high for five of nine films with much La or Zr, and only 0.4 to 0.6 of the four highest measured constants, those of Nb₂O₅, SrTa₂O₆, LaLuO₃ and a bismuth borate.", "electronic_dielectric_constant": 3.77, "static_dielectric_constant": 14.3, "mean_born_charges_e": {"Ga": 3.26, "O": -2.32, "Si": 4.16, "Ta": 5.92, "Ti": 4.68}}, "run_times": ["r²SCAN+rVV10 relaxation, perturbation theory with a field and Allen–Feldman sums in our DFT code (99 atoms): 582 s on 16 vCPUs (AMD EPYC)."]}